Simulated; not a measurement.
{"formula": "U3O7F", "space_group": "Amm2", "property": "effective masses", "method": {"name": "r²SCAN+U without spin–orbit coupling or phonons, as the bare bands' conductivity masses, averaged over each edge's carriers at 300 K", "program": "The DFT code and BoltzTraP2 26.3.1"}, "notes": ["A carrier's mass is the harmonic mean over directions.", "The distance to the next band is the least at one k-point, among the states within 0.1 eV of the edge.", "The moments are held in their order, which a real crystal may have lost at 300 K. Another order, even of nearly the same energy, can halve or double a heavy mass.", "Values are capped at 50 mₑ. A heavier mass is only rough, and the interpolation's noise can make it far too light.", "These masses can depend strongly on the U, and with the same U two codes differed by a quarter in one of our tests. Real carriers in such a crystal may hop as small polarons, which are left out.", "In reality an actinide's 5f bands are much changed by spin–orbit coupling and by correlation, which are left out, so the figures for any edge that is made of them are only a rough guide.", "The remaining notes are on the crystal's structure and ground state.", "The ground state's moments on uranium are the spins alone, without the orbital moments that spin–orbit coupling brings. The real moments on uranium, and their order, may be quite different, or they may vanish.", "An order of f orbitals can distort a crystal far more here than it really does.", "In our tests on UO₂, CeO₂ and CeF₃, the gap in r²SCAN+U was about 1 to 3 eV too narrow (against the measured gaps in Chen and Kaltsoyannis, J. Phys. Chem. C 126, 11426, 2022; Lukens et al., Chemical Science, 2023; and Itoh et al., Journal of Luminescence, 2009).", "With spin–orbit coupling a gap in r²SCAN+U is usually too narrow, so it needn't be nearer the real one than the gap without.", "r²SCAN+U can choose the wrong magnetic order, or give one to a crystal that really has none."], "caution": "Some of these results are doubtful; see the notes after them.", "values": {"electron_mass_mₑ": 6.9, "electron_masses_by_direction_mₑ": {"along c": 2.6, "along b": 23, "along a": "over 50"}, "electron_density_of_states_mass_mₑ": 9.0, "effective_density_of_conduction_states_at_300_K_per_cm3": 6.8e+20, "distance_to_the_next_conduction_band_of_its_spin_eV": 0.01, "hole_mass_mₑ": "over 50", "hole_masses_by_direction_mₑ": {"along a": "over 50", "along c": "over 50", "along b": "over 50"}, "hole_density_of_states_mass_mₑ": 28, "effective_density_of_valence_states_at_300_K_per_cm3": 3.8e+21, "distance_to_the_next_valence_band_of_its_spin_eV": 0.13}, "structure": {"cell": {"a": 4.143, "b": 11.935, "c": 6.958}, "sites": [["U", "2a", 0, 0, 0], ["U", "4d", 0, 0.1941, 0.4978], ["O", "2b", 0.5, 0, 0.9992], ["O", "4d", 0, 0.1427, 0.1982], ["O", "4d", 0, 0.1513, 0.8199], ["O", "4e", 0.5, 0.1918, 0.5022], ["F", "2a", 0, 0, 0.5253]], "relaxed_in": "r²SCAN+U (U = 1 eV on uranium)", "starting_structure": "a calculated one, made by putting other elements into a structure from the Materials Project or the Crystallography Open Database and relaxing it with the learned potential PET-OMat"}, "ground_state": {"method": "r²SCAN+U", "program": "dft", "energy_above_hull_meV_per_atom": 0, "magnetic_order": "antiferromagnetic"}, "notes_on_the_results": {"notes": ["Electrons: 2.60 mₑ along c, 23.2 along b and 150 along a, with a harmonic mean of 6.91. Their density-of-states mass, with all bands and valleys, is 9.03 mₑ. At the edge's own wavevector, the next band of its spin lies 0.12 eV higher. Among the states within 0.1 eV of the edge, that vertical distance falls to about 0.01 eV.", "Holes: 310 mₑ along a, 460 along c and 1500 along b, with a harmonic mean of 490. Their density-of-states mass, with all bands and valleys, is 28.3 mₑ. At the edge's own wavevector, the next band of its spin lies 0.21 eV lower. Among the states within 0.1 eV of the edge, that vertical distance falls to about 0.13 eV.", "The gap of these bands, 1.71 eV, is well under HSE06's, 3.09, so their edges may be other states than the real ones, or have other shapes.", "The magnetic cell is twice as large as the crystal's primitive cell. That folds the bands, so the next band can be the same one, brought from another wavevector.", "The remaining notes are on the crystal's structure and ground state.", "The crystal's relaxation began in space group Cmmm with 11 atoms in the primitive cell, and didn't keep that symmetry."], "on_the_method": {"known_error": "We have no test on magnets or on bands as narrow as its electrons' and holes', whose masses depend strongly on the functional and the U, and whose real carriers often hop as small polarons."}}, "run_times": {"this_property": ["r²SCAN+U single point with band energies, 4 runs (22 atoms, 128 k-points, spin-polarised): from 65 s (bands at 36 k-points) to 14 min (bands at 320 k-points) on 16 vCPUs (AMD EPYC), summing to 25 min.", "BoltzTraP2, band interpolation and Boltzmann transport (22 atoms, 20 bands, 169 irreducible k-points): 6 s on 4 vCPUs (Intel Xeon).", "Together these used 6.7 vCPU-hours."]}}